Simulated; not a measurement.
{"formula": "MoSi2O6", "space_group": "C2/c", "property": "surface energy and band edges", "of": {"face": "(1 1 0)", "termination": "O, with MoO at 0.32 Å beneath it as cut"}, "method": {"name": "r²SCAN+U (U = 2.7 eV on Mo) on a slab, with HSE06 for the band edges that are marked so", "program": "dft", "known_error": "Magnets with a gap are untested, and on ten faces of other crystals ionisation energies were on average 0.8 eV too low in r²SCAN and 0.4 eV off in HSE06, and up to 1.7 and 1.1 too low. No slab in those tests had a U."}, "notes": ["The slab was started in the crystal's magnetic order, and no other was tried at the face.", "The moments are sizes, for each element's outermost atoms, however deep those lie. Each is within a sphere whose radius is about 0.4 of its atom's shortest bond, so a change in that bond at the face changes the value by that alone.", "The cut breaks 11.6 Mo–O (2.02 to 2.18 Å) bonds per nm², for the two new faces together.", "The slab is bare and stoichiometric. A learned potential (PET-OMat) chose its cut and starting positions, from which r²SCAN+U relaxed it, with its middle held. A reconstruction may have been missed.", "The remaining notes are on the crystal's structure and ground state.", "The gap in r²SCAN+U may be too narrow, but a U on Mo or W can also open a gap in a crystal that is really a metal.", "r²SCAN+U can choose the wrong magnetic order, or give one to a crystal that really has none."], "caution": "Some of these results are doubtful; see the notes after them.", "values": {"surface_energy_J_per_m2": 1.0, "ionisation_energy_eV": 5.63, "electron_affinity_eV": 4.18, "ionisation_energy_hse06_eV": 5.71, "electron_affinity_hse06_eV": 3.89, "gap_at_face_eV": 1.45, "tensile_surface_stress_averaged_over_directions_N_per_m": 2.2, "outer_atoms_move_out_from_slab_middle_A": {"O": 0.07}, "moment_within_spheres_of_topmost_atoms_μB": {"Mo": 0.95}, "their_moment_within_spheres_in_the_crystal_μB": {"Mo": 1.09}}, "structure": {"cell": {"a": 9.721, "b": 9.066, "c": 5.367, "beta": 110.74}, "sites": [["Mo", "4e", 0, 0.107, 0.25], ["Si", "8f", 0.1939, 0.4188, 0.2473], ["O", "8f", 0.1233, 0.0643, 0.6337], ["O", "8f", 0.1399, 0.2508, 0.2092], ["O", "8f", 0.1386, 0.498, 0.4642]], "relaxed_in": "r²SCAN+U (U = 2.7 eV on Mo)", "starting_structure": "a calculated one from the Alexandria database", "slab": {"atoms": 54, "thickness_A": 19.3, "surface_cell": {"a": 5.37, "b": 6.65, "gamma": 75.0}}}, "ground_state": {"method": "r²SCAN+U", "program": "dft", "energy_above_hull_meV_per_atom": 85, "magnetic_order": "ferromagnetic", "kind_of_order_is_decided_in_this_method": false}, "notes_on_the_results": {"notes": ["In HSE06 the crystal and the slab may have their open shells in different states, so its band edges are less sure.", "In the slab's middle, the orbitals that have a U started from the crystal's own filling. Near its faces they went on from a thinner slab's, which had started from that too. The free atoms were slightly shaken. Some or all of the outer Mo ions ended in another filling than the crystal's. The outer ions' other fillings weren't searched, and one may lie lower.", "The remaining notes are on the crystal's structure and ground state.", "Started from a learned potential's guess instead, DFT relaxes the crystal into another form, with space group C2/c and 11.98 Å³ per atom, which is 5 meV per atom lower.", "Another structure of this formula, one from the Materials Project in space group C2/c too but with its atoms arranged differently, lies 5 meV per atom below the crystal.", "A U works against bonds between atoms of Mo or W, and favours moments in their place. In this crystal, atoms of Mo or W have moments, and their polyhedra share edges or faces. Not all such neighbours really bond. But if these do, their moments, their couplings and the gap may be false, and a form with shorter bonds may be more stable. An oxide may also seem much more stable than it is: of 36 with such moments, the U lowered the energy above the hull in 28, and by over 100 meV per atom in 11."]}, "run_times": {"this_property": ["The learned potential PET-OMat, first guess at the structure, which DFT may not use (18 atoms): 10 s on 4 vCPUs (Intel Xeon).", "The learned potential PET-OMat, screening and relaxations of candidate slabs, 4 runs: from 82 s (at most 96 atoms, 1 face) to 13 min (at most 96 atoms, 14 faces) on 16 vCPUs, summing to 23 min.", "r²SCAN+U single point, 12 runs (spin-polarised): from 9 s (18 atoms, 72 k-points) to 2.5 min (90 atoms, 12 k-points, cell with vacuum) on 16 vCPUs (AMD EPYC), summing to 10 min.", "r²SCAN+U single point (18 atoms, 4×4×4 k-mesh, spin-polarised): 21 s on 4 vCPUs (AMD EPYC).", "r²SCAN+U relaxation in a fixed cell, 9 runs (spin-polarised): from 24 s (18 atoms, 4×4×4 k-mesh, 6 steps) to 3.8 min (90 atoms, 9 k-points, cell with vacuum, 8 steps) on 16 vCPUs (AMD EPYC), summing to 12 min.", "r²SCAN+U single point with band energies, 3 runs (spin-polarised, cell with vacuum): from 1.7 min (54 atoms, 16 k-points, bands at 29 k-points) to 4.1 min (90 atoms, 12 k-points, bands at 20 k-points) on 16 vCPUs (AMD EPYC), summing to 9.5 min.", "r²SCAN+U single point with band energies (18 atoms, 36 k-points, bands at 1 k-point, spin-polarised): 15 s on 4 vCPUs (AMD EPYC).", "HSE06 single point with band energies, 2 runs (18 atoms, 36 k-points, bands at 3 k-points, spin-polarised): 26 to 34 s each on 16 vCPUs (AMD EPYC).", "PBEsol+U single point, 2 runs (18 atoms, 12 k-points, spin-polarised): 5 to 8 s each on 4 vCPUs (AMD EPYC).", "PBEsol+U search for the lowest filling of the orbitals (18 atoms, 12 k-points, spin-polarised, light settings): 31 s on 4 vCPUs (AMD EPYC).", "HSE06 single point, 3 runs (spin-polarised, cell with vacuum): from 14 min (36 atoms, 6 k-points) to 58 min (54 atoms, 6 k-points) on 16 vCPUs (AMD EPYC), summing to 1.7 h.", "Together these used 43 vCPU-hours.", "These runs were for 3 cuts of its faces together."]}}